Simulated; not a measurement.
{"formula": "Y2ScCu4Ge2Si2", "space_group": "Immm", "property": "Bader charges", "method": {"name": "r²SCAN, with Bader's analysis of the density", "program": "our DFT code", "known_error": "In our tests on over 100 crystals, our DFT code's and VASP's mean charges of an element differed by 0.01 e in the median, and by about 0.3 e at most, in perchlorates, where our DFT code's match a calculation with all the electrons."}, "notes": ["A Bader charge is not an oxidation state: in a salt it's usually smaller, and in an alloy it also counts how the atoms share the space.", "Our own script averages the atoms' charges, and gives any maximum of the density on a bond between two like atoms of a non-metal or metalloid to those atoms.", "Electrons between the atoms, as in an electride, count as an atom's unless the density has a maximum there."], "values": {"mean_charges_e": {"Y": 1.66, "Sc": 1.57, "Cu": -0.3, "Ge": -1.19, "Si": -0.64}, "mean_basin_volumes_Å3": {"Y": 14.4, "Sc": 11.9, "Cu": 14.2, "Ge": 23.5, "Si": 18.5}}, "structure": {"cell": {"a": 4.109, "b": 6.452, "c": 13.678}, "sites": [["Y", "4i", 0, 0, 0.3706], ["Sc", "2b", 0, 0.5, 0.5], ["Cu", "8l", 0, 0.1908, 0.1748], ["Ge", "4g", 0, 0.2986, 0], ["Si", "4j", 0.5, 0, 0.2133]], "relaxed_in": "r²SCAN", "starting_structure": "a calculated one from the Open Quantum Materials Database"}, "ground_state": {"method": "r²SCAN", "program": "our DFT code", "energy_above_hull_meV_per_atom": 28, "magnetic_order": "none"}, "run_times": {"this_property": ["Our DFT code, r²SCAN single point with Bader charges (11 atoms, 480 k-points): 41 s on 4 vCPUs (AMD EPYC)."]}}